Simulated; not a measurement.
{"formula": "Mg2GeSe4", "space_group": "Pnma", "property": "relaxed structure and ground state", "method": {"name": "vdW-DF2", "program": "VASP 6.6.1", "in_general": "The crystal is relaxed with density functional theory in VASP, a plane-wave PAW code, using vdW-DF2, a nonlocal van der Waals functional, with spin. DFT starts from a learned potential's guess (PET-MAD or PET-OMat) where that lies near the starting structure, and from the starting structure too where the guess goes far. A few collinear magnetic orders are tried wherever a moment survives, and the relaxation keeps the starting symmetry unless such an order lowers it. All this is at 0 K, for perfectly ordered crystals, without zero-point energy, spin–orbit coupling or a Hubbard U. VASP gives the energies, forces and stresses, and our own optimiser moves the atoms and the cell, with the stress corrected for the finite cutoff."}, "structure": {"cell": {"a": 13.894, "b": 8.073, "c": 6.537}, "sites": [["Mg", "4a", 0, 0, 0], ["Mg", "4c", 0.2279, 0.25, 0.4978], ["Ge", "4c", 0.4114, 0.25, 0.9162], ["Se", "4c", 0.0715, 0.25, 0.7506], ["Se", "4c", 0.4066, 0.25, 0.2873], ["Se", "8d", 0.1683, 0.5139, 0.2451]], "relaxed_in": "vdW-DF2", "starting_structure": "a calculated one from the Materials Project", "before_relaxation": {"space_group": "Pnma", "cell": {"a": 13.5, "b": 7.854, "c": 6.338}, "sites": [["Mg", "4a", 0, 0, 0], ["Mg", "4c", 0.2308, 0.25, 0.4973], ["Ge", "4c", 0.4114, 0.25, 0.9104], ["Se", "4c", 0.0708, 0.25, 0.7481], ["Se", "4c", 0.4071, 0.25, 0.2784], ["Se", "8d", 0.1681, 0.5156, 0.245]]}}, "values": {"volume_Å3_per_atom": 26.19, "density_g_per_cm3": 3.96, "formation_energy_eV_per_atom": -0.871, "band_gap_eV": 1.04, "least_direct_gap_eV": 1.04, "magnetic_order": "none"}, "notes_on_the_results": {"notes": ["Relaxed Mg₂GeSe₄: space group Pnma, 28 atoms in the primitive cell, 26.19 Å³ per atom, 3.96 g/cm³", "Neighbours: Mg1 has 6 Se (2 at 2.77, 2 at 2.78 and 2 at 2.84 Å) [MgSe₆ octahedron, angles 82 to 98°]. Mg2 has 6 Se at 2.73 to 2.89 Å [MgSe₆ octahedron, angles 80 to 98°]. Ge has 4 Se (1 at 2.43, 2 at 2.47 and 1 at 2.48 Å) [GeSe₄ tetrahedron, angles 101 to 118°]. Se1 has 1 Ge at 2.48 Å and 3 Mg (1 at 2.73 and 2 at 2.78 Å). Se2 has 1 Ge at 2.43 Å and 3 Mg (2 at 2.77 and 1 at 2.84 Å). Se3 has 1 Ge at 2.47 Å and 3 Mg (1 at 2.82, 1 at 2.84 and 1 at 2.89 Å). The shortest Mg–Ge distance is 3.60 Å.", "Formation energy: −0.871 eV per atom, from hcp Mg (space group P6_3/mmc), Ge (space group Fd-3m) and trigonal Se (space group P3_121).", "Magnetism: no moments survive from a start with parallel spins.", "Band gap (vdW-DF2): 1.04 eV, direct, at Γ."]}, "run_times": {"this_calculation": ["The learned potential PET-MAD, first guess at the structure, which DFT may not use (28 atoms): 11 s on 4 vCPUs (Intel Xeon).", "VASP, vdW-DF2 single point, 2 runs (28 atoms): 2.4 min (36 k-points) and 3.0 min (8 k-points, spin-polarised, light settings) on 32 vCPUs (AMD EPYC).", "The learned potential PET-OMat, finite-difference Hessian to precondition DFT's relaxation (28 atoms): 10 s on 4 vCPUs (AMD EPYC).", "VASP, vdW-DF2 relaxation (28 atoms, 8 k-points, 3 steps): 3.4 min on 32 vCPUs (AMD EPYC).", "VASP, vdW-DF2 single point with band energies (28 atoms, 18 k-points, bands at 99 k-points): 8.8 min on 32 vCPUs (AMD EPYC).", "Together these used 9.4 vCPU-hours."]}}